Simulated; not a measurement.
{"formula": "ZnMn2O4", "space_group": "I4_1/amd", "property": "the optical frequencies, with the atoms that move in each", "method": {"name": "lattice dynamics at Γ, starting from the crystal as relaxed in BLYP", "program": "our DFT code", "run_in": "BLYP", "as_run": ["Our DFT code calculated the vibrations at Γ by perturbation theory in BLYP, for the relaxed crystal, in its magnetic order and averaged over that order's domains."], "in_general": "The harmonic frequencies at the zone centre of the primitive cell are calculated in the ground state's own method and magnetic order, for a metal or an insulator. They leave out the longitudinal shift, anharmonicity and the rest of the zone, so they can't show that a crystal is stable. Against 15 or more crystals' measurements, r²SCAN's and HSE06's highest frequency was typically 2 or 3% off, more if soft. Our DFT code gives the force constants, or VASP the forces on displaced atoms, from which our own scripts take them. The scripts impose the crystal's symmetry and the acoustic sum rule, and find the modes."}, "notes": ["Our DFT code calculated the vibrations at Γ by perturbation theory in BLYP, for the relaxed crystal, in its magnetic order and averaged over that order's domains."], "values": {"lowest_optical_vibration_at_Γ_in_cm⁻¹": 116, "highest_vibration_at_Γ_without_the_longitudinal_shift_in_cm⁻¹": 626}, "structure": {"origin_choice": 2, "cell": {"a": 5.786, "c": 9.606}, "sites": [["Zn", "4a", 0, 0.75, 0.125], ["Mn", "8d", 0, 0, 0.5], ["O", "16h", 0, 0.0269, 0.2525]], "relaxed_in": "BLYP", "starting_structure": "a measured one from the Crystallography Open Database"}, "notes_on_the_results": {"notes": ["Optical vibrations at Γ in cm⁻¹, each with the element that has the largest share of its kinetic energy: 116 (×2, 85% Mn), 139 (×2, 59% Mn), 145 (49% Zn), 151 (81% Zn), 155 (93% Mn), 158 (×2, 90% Zn), 208 (×2, 53% O), 214 (87% Mn), 235 (73% O), 252 (×2, 92% O), 253 (93% Mn), 271 (100% O), 304 (82% O), 313 (×2, 63% O), 341 (70% Mn), 346 (58% Mn), 376 (100% O), 389 (100% O), 405 (65% O), 436 (87% O), 444 (×2, 98% O), 456 (×2, 68% O), 485 (93% O), 550 (×2, 100% O), 558 (×2, 70% O), 558 (79% O), 589 (99% O), 613 (86% O), 626 (100% O). In a polar crystal these are the transverse frequencies.", "Each element's frequency in cm⁻¹, if one of its atoms moved in every primitive cell, all in step, with the other atoms held, as a root mean square over sites and directions: Zn 179, Mn 280 and O 427. The root mean square of all the frequencies at Γ, with the three acoustic ones as zero, is 362 cm⁻¹."]}, "run_times": {"this_calculation": ["Our DFT code, BLYP DFPT Γ-point phonons with their ground state (14 atoms, 128 k-points, spin-polarised): 7.1 min on 16 vCPUs (Intel Xeon)."]}}